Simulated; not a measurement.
{"material": "amorphous As₃₆Ge₅Se₅₉", "family": "infrared chalcogenide glasses", "design": {"base": "Se", "second": "Ge", "second_percent": 5, "third": "As", "third_percent": 36, "fourth": null, "fourth_percent": 0}, "nominal_atomic_percent": {"As": 36.0, "Ge": 5.0, "Se": 59.0}, "method": "One cell of this glass, which learned potentials quenched from the melt and DFT then relaxed. One cell's values scatter about the glass's. The melts were cooled under a load, which was chosen to bring six trial glasses near their measured densities. So fast a quench leaves more disorder than a real glass has, and the composition may really crystallise or unmix. VASP then calculated the cells in r²SCAN+rVV10 at one k-point, without spin. A cell counts as relaxed if no force is over 0.15 eV/Å. A learned potential proposes how the ions follow a strain or a field, and directions in which it slides are pinned. That can leave one cell's modulus a fifth too high. The moduli are Voigt's averages, an upper bound. Neighbours are counted within 0.4 Å of the sum of their covalent radii but not across four-membered rings, and their means are over the atoms. The mean bond length averages each kind of bond's median. The formation energy is from the elements' crystals and molecules, whose runs had their own cutoff and k-meshes, with no correction. The electrons' responses are plain r²SCAN's. The spectrum is of independent electrons on a finer mesh, with the empty bands raised by HSE06's shift. Tauc's line is fitted where α is 100,000 to 400,000 per cm. The index is at 1550 nm, from that spectrum alone. The index leaves out the defects' absorption, below the Tauc gap or under 0.25 eV in r²SCAN. A nearly gapless cell's index can be a fifth from the others'.", "check_against_measurements": {"summary": "Against measurements on chalcogenide films and glasses, this method's mean error, and its root-mean-square error in a change, were: density 3% low and 4% (32 cases, and 1 with no value); Young's modulus 14% low and 20% (32 cases); index 7% high and 11% (18 cases); dielectric constant κ 4% high and 24% (8 cases, and 2 with no value); Tauc gap 22% low and 29% (27 cases). Over amorphous materials of all sorts, they were 1% high and 2% for 50 bond lengths, and 1% high and 13% for 53 coordination numbers. Between like materials the Tauc gap did no better than predicting no change. There were too few cases to judge dielectric constant κ. No formation energy or thermal conductivity was compared.", "properties": {"density": {"bar": "met", "least_change_taken_as_resolved": "10%"}, "Young's modulus": {"bar": "missed, with an error in a change of 20%, against a bar of 13% and 44% for predicting no change", "least_change_taken_as_resolved": "22%"}, "refractive index": {"bar": "missed, with an error in a change of 11%, against a bar of 3.5% and 22% for predicting no change", "least_change_taken_as_resolved": "13%"}, "mean bond length": {"bar": "missed, with an error in a change of 2.7% among films, against a bar of 2% and 22% for predicting no change", "least_change_taken_as_resolved": "4%"}, "mean coordination number": {"bar": "missed, with an error in a change of 13% (15% among films), against a bar of 10% and 69% for predicting no change", "least_change_taken_as_resolved": "17%"}}, "failed": {"Tauc gap, between like materials": "an error in a change of 29%, against a bar of 9% and 24% for predicting no change"}}, "atoms_in_the_cell": {"As": 36, "Ge": 5, "Se": 59}, "density_g_per_cm3": 4.212, "youngs_modulus_gpa": 14.746, "mean_coordination": 2.46, "mean_bond_length_angstrom": 2.416, "formation_energy_ev_per_atom": -0.064, "static_dielectric_constant": 9.749, "refractive_index": 2.663, "tauc_gap_ev": 1.769, "bulk_modulus_gpa": 10.754, "shear_modulus_gpa": 5.799, "electronic_dielectric_constant": 7.221, "hse06_gap_between_levels_at_gamma_ev": 0.731, "failures": [], "structure_from_the_learned_potential": {"cubic_cell_side_angstrom": 14.428, "positions_angstrom": {"As": [[9.495, 10.548, 11.359], [3.483, 11.185, 3.436], [10.121, 3.932, 3.867], [12.595, 9.21, 12.842], [6.351, 6.255, 11.249], [10.151, 0.217, 11.894], [6.183, 1.967, 4.671], [0.28, 11.612, 6.208], [4.374, 7.277, 2.707], [12.463, 3.928, 11.57], [7.282, 8.554, 13.818], [6.416, 12.497, 9.624], [4.04, 13.118, 9.146], [7.134, 11.639, 7.381], [12.126, 3.048, 0.323], [4.85, 8.915, 9.645], [9.645, 9.418, 2.174], [12.777, 4.066, 6.057], [3.569, 1.246, 11.462], [3.963, 3.896, 6.864], [0.284, 0.192, 7.651], [9.236, 11.905, 2.013], [11.164, 13.544, 8.57], [8.616, 8.825, 9.758], [9.485, 2.536, 12.586], [7.092, 4.189, 5.497], [3.586, 10.589, 6.695], [0.924, 9.704, 0.063], [14.234, 5.286, 13.607], [2.187, 5.046, 1.627], [0.106, 0.655, 1.304], [9.283, 1.353, 6.498], [13.099, 7.547, 5.415], [1.183, 6.172, 7.656], [9.842, 5.723, 10.712], [3.036, 6.097, 10.623]], "Ge": [[4.004, 10.701, 1.057], [6.703, 0.411, 13.442], [0.41, 1.199, 12.572], [6.102, 13.265, 2.168], [11.602, 10.37, 4.442]], "Se": [[9.521, 9.252, 4.58], [0.225, 12.405, 8.563], [13.107, 6.611, 0.815], [6.907, 0.859, 6.683], [9.575, 9.273, 13.415], [4.6, 5.13, 1.622], [11.304, 12.343, 3.115], [1.943, 6.21, 13.901], [8.515, 13.342, 13.018], [3.869, 2.11, 5.163], [9.116, 10.441, 8.029], [6.056, 10.646, 11.047], [7.772, 4.863, 9.875], [11.875, 10.677, 11.031], [3.939, 13.554, 3.041], [4.666, 13.895, 12.686], [1.633, 2.036, 0.005], [6.079, 11.691, 0.368], [1.198, 10.967, 3.204], [3.942, 12.987, 6.753], [9.889, 2.161, 0.523], [4.462, 1.1, 9.24], [1.695, 14.131, 11.268], [3.689, 8.225, 11.654], [13.085, 2.277, 2.4], [14.411, 2.763, 10.831], [0.92, 8.07, 6.168], [12.415, 10.812, 6.605], [11.021, 3.89, 9.652], [13.119, 8.875, 3.396], [6.636, 0.986, 1.327], [11.17, 5.247, 0.723], [7.529, 8.379, 1.797], [2.03, 6.903, 3.143], [10.48, 7.454, 9.131], [10.435, 4.678, 6.141], [9.46, 1.602, 4.118], [0.459, 9.151, 12.126], [5.843, 9.696, 6.799], [4.212, 6.363, 8.591], [7.996, 5.014, 3.456], [4.647, 4.646, 11.726], [4.246, 8.375, 0.535], [2.398, 11.527, 13.946], [5.157, 5.546, 5.516], [2.924, 10.202, 8.999], [13.158, 0.055, 13.792], [13.294, 5.471, 7.943], [0.003, 13.83, 5.361], [12.543, 1.067, 8.294], [7.641, 12.405, 3.759], [10.066, 13.497, 6.439], [7.494, 6.177, 13.397], [13.174, 10.731, 0.228], [13.44, 6.168, 11.498], [13.439, 5.482, 4.205], [1.755, 4.387, 6.13], [7.134, 2.44, 12.338], [9.321, 0.28, 9.645]]}}, "structure_relaxed_by_dft": {"cubic_cell_side_angstrom": 14.492, "positions_angstrom": {"As": [[9.343, 10.312, 11.896], [4.022, 11.021, 3.372], [10.334, 3.945, 3.919], [12.648, 9.521, 13.059], [6.437, 6.304, 11.499], [10.193, 0.35, 11.874], [6.407, 1.89, 4.784], [14.388, 11.566, 6.225], [3.835, 7.589, 2.73], [12.576, 3.99, 11.475], [7.378, 8.296, 13.969], [6.449, 12.556, 9.736], [4.111, 13.3, 9.199], [7.196, 11.7, 7.497], [12.078, 3.093, 0.279], [4.549, 9.094, 9.684], [9.652, 9.207, 2.233], [12.907, 4.017, 6.115], [3.596, 1.264, 11.506], [4.051, 4.067, 6.755], [0.164, 0.088, 7.805], [9.378, 11.74, 1.959], [11.009, 13.442, 8.716], [8.661, 8.853, 9.939], [9.483, 2.658, 12.565], [7.322, 4.175, 5.475], [3.632, 10.805, 6.678], [1.122, 9.755, 14.457], [14.16, 5.369, 13.538], [1.862, 5.143, 1.546], [14.452, 0.588, 1.055], [9.538, 1.411, 6.597], [13.155, 7.507, 5.552], [1.294, 6.117, 7.533], [9.946, 5.773, 10.767], [3.081, 6.165, 10.527]], "Ge": [[4.283, 10.73, 0.93], [6.765, 0.462, 13.425], [0.379, 1.299, 12.384], [6.237, 13.318, 2.029], [11.476, 10.3, 4.621]], "Se": [[9.435, 9.12, 4.635], [0.252, 12.259, 8.535], [13.165, 6.688, 0.813], [7.134, 1.14, 6.968], [9.759, 8.466, 13.407], [4.179, 5.272, 2.022], [11.331, 12.24, 3.231], [1.919, 6.002, 13.704], [8.623, 13.498, 13.041], [4.103, 2.128, 5.293], [9.151, 10.553, 8.272], [6.069, 10.593, 10.957], [7.81, 5.067, 9.931], [11.599, 11.022, 11.457], [4.093, 13.456, 2.99], [4.726, 13.959, 12.683], [1.473, 2.078, 14.336], [6.327, 11.781, 0.172], [1.79, 10.418, 3.276], [4.14, 13.156, 6.787], [9.813, 2.254, 0.451], [4.589, 1.173, 9.315], [1.719, 14.225, 11.204], [3.489, 8.275, 11.685], [12.992, 2.098, 2.284], [0.1, 2.946, 10.679], [0.88, 8.126, 6.29], [12.172, 10.741, 6.842], [11.071, 3.968, 9.58], [13.159, 8.961, 3.617], [6.684, 1.026, 1.253], [11.212, 5.31, 0.774], [7.414, 8.452, 1.897], [1.47, 7.298, 2.565], [10.619, 7.614, 9.314], [10.575, 4.708, 6.194], [9.621, 1.602, 4.202], [0.34, 9.378, 12.1], [5.819, 9.747, 7.181], [4.528, 6.89, 8.675], [8.241, 5.011, 3.428], [4.655, 4.696, 11.6], [4.316, 8.387, 0.474], [2.567, 11.643, 14.06], [5.411, 5.579, 5.456], [2.722, 10.423, 8.961], [13.137, 0.143, 13.528], [13.558, 5.341, 8.037], [14.08, 13.869, 5.56], [12.579, 0.805, 8.812], [7.755, 12.415, 3.616], [10.176, 13.576, 6.47], [7.321, 5.887, 13.709], [13.5, 10.828, 0.443], [13.37, 6.299, 11.459], [13.604, 5.458, 4.323], [1.951, 4.661, 5.737], [7.136, 2.479, 12.258], [9.233, 0.319, 9.66]]}}, "run_times": ["melt and quench on a learned NEP in LAMMPS, and an anneal on PET-MAD-S 1.6, 6 runs (100 atoms): 902 to 1,529 s each on 4 vCPUs (AMD EPYC).", "r²SCAN+rVV10 relaxation in VASP, 6 runs (100 atoms): 300 to 1,027 s each on 16 vCPUs (AMD EPYC, Intel Xeon).", "r²SCAN response to a field in VASP, 4 runs (100 atoms): 1,393 to 4,289 s each on 16 vCPUs (AMD EPYC).", "r²SCAN+rVV10 elastic constants in VASP, 6 runs (100 atoms): 571 to 1,247 s each on 16 vCPUs (AMD EPYC, Intel Xeon).", "HSE06 levels in VASP, 4 runs (100 atoms): 153 to 244 s each on 16 vCPUs (AMD EPYC, Intel Xeon).", "r²SCAN optical spectrum in VASP, 4 runs (100 atoms): 407 to 976 s each on 16 vCPUs (AMD EPYC, Intel Xeon).", "r²SCAN+rVV10 force constants in VASP, 3 runs (100 atoms): 370 to 623 s each on 16 vCPUs (AMD EPYC)."]}